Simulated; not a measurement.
{"formula": "Bi12GeO20", "space_group": "I23", "property": "the electronic and static permittivities, Born charges and optical vibrations at Γ", "method": {"name": "the dielectric response, starting from the crystal as relaxed in B3LYP", "program": "our DFT code", "run_in": "B3LYP", "by_quantity": ["birefringence: B3LYP, of the electrons alone, at long wavelengths; in size", "refractive index: B3LYP, of the electrons alone, at long wavelengths"], "in_general": "Perturbation theory gives the electronic permittivity and, except in most magnets, the Born charges. Where it can't take the ground state's functional, another stands in. Harmonic vibrations give the ions' part. Against measurements, r²SCAN's electronic permittivity was typically 5% off (HSE06's 2%), at worst 31% high or 66% low, and the top frequency 3%. Across 120 crystals, r²SCAN's static permittivity was typically 4% off below 20, and 21% above. Our DFT code gives the electrons' response and force constants. A repeat uses VASP. Our own scripts take slopes where runs give only forces or Berry phases, impose symmetry and sum rules, find the modes, and apply Gonze and Lee's formulas.", "caveats": ["Our DFT code calculated the response to a field and the vibrations at Γ by perturbation theory in B3LYP, for the relaxed crystal. The force constants come from a coarser k-mesh than usual, and are corrected by the change that r²SCAN shows between the two. The field's k-mesh was a little too coarse. So the response is corrected by two thirds of the change that r²SCAN shows from that mesh to a converged one, since HSE06's electronic permittivity changed by about that share in our tests."]}, "values": {"electronic_permittivity": 5.13, "static_permittivity": 67.9, "refractive_index": 2.265, "birefringence": 0, "lowest_optical_vibration_at_Γ_in_cm⁻¹": 24, "highest_vibration_at_Γ_without_the_longitudinal_shift_in_cm⁻¹": 690, "highest_vibration_at_Γ_with_the_longitudinal_shift_in_cm⁻¹": 690}, "structure": {"cell": {"a": 10.396}, "sites": [["Bi", "24f", 0.0185, 0.1783, 0.6827], ["Ge", "2a", 0, 0, 0], ["O", "8c", 0.0991, 0.0991, 0.0991], ["O", "8c", 0.3069, 0.3069, 0.3069], ["O", "24f", 0.0137, 0.3663, 0.2599]], "relaxed_in": "B3LYP", "starting_structure": "a measured one from the Crystallography Open Database"}, "notes_on_the_results": {"notes": ["Our DFT code calculated the response to a field and the vibrations at Γ by perturbation theory in B3LYP, for the relaxed crystal. The force constants come from a coarser k-mesh than usual, and are corrected by the change that r²SCAN shows between the two. The field's k-mesh was a little too coarse. So the response is corrected by two thirds of the change that r²SCAN shows from that mesh to a converged one, since HSE06's electronic permittivity changed by about that share in our tests. Uncorrected, its mean is 5.04.", "Electronic permittivity ε∞, with the ions held: 5.13. Well below the gap and above the vibrations, the mean gives a refractive index of 2.265.", "Born charges in e, as means over directions: Bi +4.15 (principal values +3.20, +4.22 and +5.03), Ge +3.24, O1 −2.59, O2 −2.77 (principal values −3.56, −3.56 and −1.21), O3 −2.63 (principal values −4.10, −2.42 and −1.37).", "Static permittivity, with the ions free and the cell held: 67.9. Of the 62.8 that the ions add to the mean, 31.1 comes from the vibration at 24 cm⁻¹ (kinetic energy 87% Bi and 13% O), 10.3 from that at 89 cm⁻¹ (64% Bi, 24% O and 12% Ge) and 6.50 from that at 40 cm⁻¹ (87% Bi). The polar vibrations' mean frequency, weighted by what each adds and taken over inverse squares, is 33 cm⁻¹.", "Optical vibrations at Γ, without the longitudinal shift, run from 24 to 690 cm⁻¹, and number 96. The lowest one's kinetic energy is 87% Bi and 13% O, and the highest one's 100% O. With the field that a long polar wave brings, the polar vibrations reach 671 cm⁻¹ at most, so the highest frequency is still the 690 of one that isn't polar."]}, "run_times": {"this_calculation": ["Our DFT code, B3LYP DFPT Γ-point phonons with their ground state (33 atoms, 2×2×2 k-mesh): 22 min on 32 vCPUs (Intel Xeon).", "Our DFT code, r²SCAN DFPT Γ-point phonons with their ground state, 2 runs (33 atoms): 5.4 min (2×2×2 k-mesh) and 8.8 min (3×3×3 k-mesh) on 16 vCPUs (AMD EPYC).", "Our DFT code, B3LYP single point (33 atoms, 2×2×2 k-mesh): 45 s on 16 vCPUs (AMD EPYC).", "Our DFT code, B3LYP DFPT permittivity and Born charges with their ground state (33 atoms, 2×2×2 k-mesh): 2.5 min on 32 vCPUs (AMD EPYC).", "Our DFT code, r²SCAN DFPT permittivity and Born charges with their ground state, 2 runs (33 atoms): 70 s (2×2×2 k-mesh) and 4.4 min (3×3×3 k-mesh, 4×4×4 k-mesh for the field's response in a reduced basis) on 16 vCPUs (Intel Xeon).", "Together these used 19 vCPU-hours."]}}